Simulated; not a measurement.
{"formula": "Cs2KTaTe4", "space_group": "I-42m", "property": "orbital make-up of the electronic states", "method": {"name": "r²SCAN+rVV10, with Löwdin's projections of the states", "program": "our DFT code", "known_error": "In our tests on 61 crystals, our DFT code and VASP agreed within 0.05 eV on a centre and 1 point on a share nine times in ten, but another choice of orbitals often changes a share by 10 to 60% of itself, and typically moves a centre by 0.1 eV, or by 0.3 for an early metal's d and 0.7 for a metal's p."}, "notes": ["Our DFT code projects the states on free atoms' orbitals, made orthogonal by Löwdin's method, and our own script averages over energy, so counts and shares are approximate.", "A shell's centre is the mean energy of the middle 80% of its filled states, over all its element's atoms, and its marks are the means around their 10% and 90% points. Its count includes its share of the bonds, so a formally empty shell has one too.", "Energies are from the valence-band top, and states are counted down to −17 eV. A shell may have gaps between its marks, so its centre is a mean and needn't be a level. Weight in a distant band can pull a mark far out, and the centre too.", "The shares of the highest filled and the lowest empty state are means over any states that are degenerate with them. Those within 0.3 eV can differ, since a flatter band nearby can outweigh that state.", "The rest of the states lies in shells that aren't named, such as most elements' outer s, or in no orbital, as between the atoms. Most metals' empty p shells aren't projected on, so their neighbours' counts and shares take in part of that weight.", "The empty d shell of Cs isn't projected on, so the other atoms' shares take in part of that weight.", "These states are calculated without spin–orbit coupling, which would split Cs 5p, Ta 5d and Te 5p.", "The remaining notes are on the crystal's structure and ground state.", "The gap in r²SCAN+rVV10 is typically 20 to 30% too narrow, by our tests.", "With spin–orbit coupling a gap in r²SCAN+rVV10 is usually too narrow, so it needn't be nearer the real one than the gap without."], "values": {"filled_shells": {"Cs 5p": {"electrons_per_atom": 6.0, "centre_eV": -8.26, "lower_mark_eV": -8.7, "upper_mark_eV": -8.0}, "K 3p": {"electrons_per_atom": 6.0, "centre_eV": -13.72, "lower_mark_eV": -13.7, "upper_mark_eV": -13.7}, "Ta 5d": {"electrons_per_atom": 3.7, "centre_eV": -1.73, "lower_mark_eV": null, "upper_mark_eV": -1.2}, "Te 5s": {"electrons_per_atom": 1.8, "centre_eV": -9.92, "lower_mark_eV": -10.4, "upper_mark_eV": -8.5}, "Te 5p": {"electrons_per_atom": 4.8, "centre_eV": -1.26, "lower_mark_eV": -2.4, "upper_mark_eV": -0.4}}, "shares_within_0.3_eV_of_the_valence_band_top_percent": {"Te 5p": 96, "Ta 5d": 1, "the rest": 3}, "shares_within_0.3_eV_of_the_conduction_band_bottom_percent": {"Ta 5d": 63, "Te 5p": 15, "Te 5s": 1, "the rest": 21}, "shares_of_the_highest_filled_state_percent": {"Te 5p": 98, "the rest": 2}, "shares_of_the_lowest_empty_state_percent": {"Ta 5d": 66, "Te 5p": 8, "the rest": 25}}, "structure": {"cell": {"a": 9.118, "c": 8.398}, "sites": [["Cs", "4c", 0, 0.5, 0], ["K", "2a", 0, 0, 0], ["Ta", "2b", 0, 0, 0.5], ["Te", "8i", 0.1657, 0.1657, 0.3189]], "relaxed_in": "r²SCAN+rVV10", "starting_structure": "a calculated one from the Open Quantum Materials Database"}, "ground_state": {"method": "r²SCAN+rVV10", "program": "our DFT code", "energy_above_hull_meV_per_atom": 46, "magnetic_order": "none"}, "notes_on_the_results": {"notes": ["Part of Ta 5d lies far down, among the s bands, which pull its lower mark down to −5.2 eV, so that isn't given as a value.", "The highest energy at which Cs 5p holds most of the states is −8.01 eV, and the next band begins 5.00 eV above that. The highest energy at which K 3p holds most of the states is −13.66 eV, and the next band begins 3.20 eV above that."]}, "run_times": {"this_property": ["Our DFT code, r²SCAN+rVV10 single point with density of states (8 atoms, 4×4×4 k-mesh, 9×9×9 k-mesh for the density of states): 25 s on 16 vCPUs (Intel Xeon)."]}}